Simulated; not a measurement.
{"formula": "CsNaSeO4", "space_group": "P6_3", "property": "relaxed structure and formation energy", "method": {"name": "r²SCAN", "program": "dft", "known_error": "On oxides and halides in our tests, it missed measured formation enthalpies by 0.07 eV per atom and volumes by 1% on average. Its competing phases and elements may have used any of our builds. Put on one zero, their energies agreed within 0.13 meV per atom in nine of ten, but about one magnetic run in fifty ended in another state."}, "notes": ["A learned potential took the relaxation's first steps, and DFT finished it. No distortion of lower symmetry was looked for, except any that an order of spins or orbitals brings, so the crystal may be unstable against one.", "The hull is built from a list of measured and predicted phases of these elements, in the same method. Most of those were relaxed by a learned potential and then loosely by DFT, which in a few left the potential's cell as it was.", "A label such as O1 counts that element's sites, in the structure's order.", "The formation energy is relative to bcc Cs, bcc Na, trigonal Se and O₂ molecules.", "Our list of phases has no other structure of this formula, so none was compared.", "The gap in r²SCAN is typically 20 to 30% too narrow, by our tests."], "structure": {"cell": {"a": 5.803, "c": 9.806}, "sites": [["Cs", "2a", 0, 0, 0], ["Na", "2b", "1/3", "2/3", 0.1939], ["Se", "2b", "1/3", "2/3", 0.799], ["O", "2b", "1/3", "2/3", 0.9669], ["O", "6c", 0.0734, 0.3902, 0.7447]], "relaxed_in": "r²SCAN", "before_relaxation": {"source": "a calculated one from the Open Quantum Materials Database", "space_group": "P6_3", "cell": {"a": 5.613, "c": 9.635}, "sites": [["Cs", "2a", 0, 0, 0], ["Na", "2b", "1/3", "2/3", 0.2012], ["Se", "2b", "1/3", "2/3", 0.8002], ["O", "2b", "1/3", "2/3", 0.9734], ["O", "6c", 0.0754, 0.3665, 0.7446]]}}, "values": {"formation_energy_eV_per_atom": -1.506, "energy_above_hull_meV_per_atom": 20, "cohesive_energy_eV_per_atom": 3.74, "band_gap_eV": 4.67, "gap_is_direct": false, "least_direct_gap_eV": 4.72, "density_g_per_cm3": 3.47, "volume_Å3_per_atom": 20.42, "magnetic_order": "none", "dimensions_of_bonding": 3, "is_polar": true, "nearest_neighbours_Å": {"Se–O": 1.65, "Na–O": 2.23, "Cs–O": 3.18}, "neighbours": {"Cs": "9 O (3 at 3.18, 3 at 3.26 and 3 at 3.37 Å)", "Na": "4 O (1 at 2.23 and 3 at 2.27 Å) [NaO₄, with angles of 103 and 115°]", "Se": "4 O at 1.65 Å [SeO₄ tetrahedron]", "O1": "1 Se at 1.65 Å, 1 Na at 2.23 Å and 3 Cs at 3.37 Å", "O2": "1 Se at 1.65 Å, 1 Na at 2.27 Å and 2 Cs at 3.18 and 3.26 Å"}, "shortest_distances_of_other_pairs_Å": {"Cs–Na": 3.85}, "lowest_mixture_of_other_formulas": [{"formula": "Cs2SeO4", "space_group": "Pnma", "share_of_atoms": 0.5, "formation_energy_eV_per_atom": -1.561, "structure_is_from": "the Materials Project"}, {"formula": "Na2SeO4", "space_group": "Fddd", "share_of_atoms": 0.5, "formation_energy_eV_per_atom": -1.49, "structure_is_from": "the Materials Project"}], "energy_above_that_mixture_meV_per_atom": 20}, "notes_on_the_results": {"notes": ["Through its 4 O, Na shares corners with 4 Se. Through its 4 O, Se shares corners with 4 Na. That count leaves out Cs.", "No moments survive from a start with parallel spins.", "The band gap is indirect, from M to Γ. The least direct gap lies at Γ."]}, "run_times": {"relaxation_and_ground_state": ["The learned potential PET-MAD, first guess at the structure, which DFT may not use (14 atoms): 12 s on 4 vCPUs (AMD EPYC).", "r²SCAN single point, 2 runs (14 atoms): 23 s (48 k-points, spin-polarised) and 34 s (196 k-points) on 4 vCPUs (Intel Xeon).", "r²SCAN relaxation (14 atoms, 48 k-points, 5 steps): 24 s on 4 vCPUs (Intel Xeon).", "r²SCAN single point with band energies (14 atoms, 48 k-points, bands at 60 k-points): 9 s on 16 vCPUs (Intel Xeon).", "r²SCAN single point with band energies (14 atoms, 48 k-points, bands at 30 k-points): 15 s on 4 vCPUs (Intel Xeon).", "Together these used 9.6 vCPU-minutes."]}}